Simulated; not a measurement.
{"formula": "C14H28Eu2N4O24", "space_group": "P-1", "property": "Bader charges", "method": {"name": "r²SCAN+rVV10, with Bader's analysis of the density", "program": "our DFT code", "known_error": "In our tests on over 100 crystals, our DFT code's and VASP's mean charges of an element differed by 0.01 e in the median, and by about 0.3 e at most, in perchlorates, where our DFT code's match a calculation with all the electrons."}, "notes": ["Sites are numbered by element in the order of the structure's list, and are given only where an element's atoms differ by 0.05 e or more.", "A Bader charge is not an oxidation state: in a salt it's usually smaller, and in an alloy it also counts how the atoms share the space.", "Our own script averages the atoms' charges, and gives any maximum of the density on a bond between two like atoms of a non-metal or metalloid to those atoms.", "The remaining notes are on the crystal's structure and ground state.", "r²SCAN puts Eu's filled 4f levels too high, which narrows the gap of a compound of divalent Eu or closes it, and its volume can be 5% too small. It also binds trivalent Eu too weakly, by about 0.6 eV for each Eu atom beyond its usual error, in our test against measurement.", "Beside the open 4f shell of trivalent Ce, Eu or Yb, the gap in r²SCAN+rVV10 usually opens at the 4f levels, and was 4 to 8 times too narrow in our tests on five oxides.", "r²SCAN+rVV10 can choose the wrong magnetic order, or give one to a crystal that really has none."], "caution": "The crystal's structure or ground state is in some doubt; see the notes after the results.", "values": {"mean_charges_e": {"N": -1.3, "H": 0.56, "Eu": 2.22, "C": 1.09, "O": -1.26}, "charges_of_unlike_sites_e": {"H1": 0.61, "H2": 0.63, "H3": 0.61, "H4": 0.65, "H5": 0.13, "H6": 0.13, "H7": 0.63, "H8": 0.65, "H9": 0.63, "H10": 0.61, "H11": 0.61, "H12": 0.64, "H13": 0.64, "H14": 0.61, "C1": 1.78, "C2": 1.75, "C3": 0.59, "C4": 0.62, "C5": 0.56, "C6": 1.76, "C7": 0.6, "O1": -1.27, "O2": -1.2, "O3": -1.27, "O4": -1.25, "O5": -1.28, "O6": -1.26, "O7": -1.26, "O8": -1.24, "O9": -1.28, "O10": -1.27, "O11": -1.26, "O12": -1.23}, "mean_basin_volumes_Å3": {"N": 13.1, "H": 2.4, "Eu": 14.3, "C": 7.3, "O": 17.3}}, "structure": {"cell": {"a": 5.982, "b": 9.302, "c": 13.443, "alpha": 67.9, "beta": 80.92, "gamma": 76.39}, "sites": [["N", "2i", 0.0557, 0.1465, 0.4423], ["N", "2i", 0.4029, 0.4641, 0.105], ["H", "2i", 0.0234, 0.9954, 0.1262], ["H", "2i", 0.1006, 0.2283, 0.1474], ["H", "2i", 0.011, 0.1766, 0.812], ["H", "2i", 0.3057, 0.1271, 0.2167], ["H", "2i", 0.3112, 0.7153, 0.8533], ["H", "2i", 0.3385, 0.0715, 0.5324], ["H", "2i", 0.405, 0.8429, 0.3399], ["H", "2i", 0.3856, 0.6491, 0.325], ["H", "2i", 0.5155, 1.0614, 0.8403], ["H", "2i", 0.3766, 0.1746, 0.9587], ["H", "2i", 0.4624, 0.7423, 0.1383], ["H", "2i", 0.6752, 0.9687, 0.2121], ["H", "2i", 0.4323, 0.4696, 0.7204], ["H", "2i", 0.494, 0.7082, 0.4436], ["Eu", "2i", 0.1645, 0.4052, 0.296], ["C", "2i", 0.0655, 0.6711, 0.0521], ["C", "2i", 0.1048, 0.4431, 0.5293], ["C", "2i", 0.1323, 0.8919, 0.5746], ["C", "2i", 0.1876, 0.0398, 0.5174], ["C", "2i", 0.2964, 0.5815, 0.0237], ["C", "2i", 0.2873, 0.7631, 0.6526], ["C", "2i", 0.395, 0.6178, 0.9185], ["O", "2i", -0.001, 0.3673, 0.8487], ["O", "2i", 0.0302, 0.0743, 0.8047], ["O", "2i", 0.0478, 0.2254, 0.0219], ["O", "2i", 0.1117, 0.424, 0.6258], ["O", "2i", 0.1664, 0.2114, 0.2138], ["O", "2i", 0.2167, 0.6347, 0.701], ["O", "2i", 0.2548, 0.378, 0.4745], ["O", "2i", 0.3586, 0.7539, 0.4018], ["O", "2i", 0.4113, 0.595, 0.271], ["O", "2i", 0.5067, 0.976, 0.2165], ["O", "2i", 0.4782, 0.7871, 0.663], ["O", "2i", 0.4669, 0.8382, 0.0748]], "relaxed_in": "r²SCAN+rVV10", "starting_structure": "a measured one from the Crystallography Open Database"}, "ground_state": {"method": "r²SCAN+rVV10", "program": "our DFT code", "energy_above_hull_meV_per_atom": 112, "magnetic_order": "antiferromagnetic", "kind_of_order_is_decided_in_this_method": false}, "notes_on_the_results": {"notes": ["The remaining notes are on the crystal's structure and ground state.", "The crystal's relaxation moved far from the starting structure.", "Its volume ends 8% smaller and its cell's b ends 7% shorter than in the measured structure from which it began.", "Its Eu has a moment of about 6 μB, which marks it as trivalent, or nearly so. The real trivalent ion has no moment in its ground state, since its orbital moment, which is left out here, cancels its spin. r²SCAN+rVV10 also puts its one empty majority-spin 4f level at or just above the Fermi level, which closes any real gap or makes it far too narrow.", "The magnetic order is undecided, since the lowest states are too close to rank with confidence.", "The gap depends on the order: in r²SCAN+rVV10 and on the same k-points, another state, with a net moment of 6.0 μB per formula unit, has a gap that is 0.06 eV narrower."]}, "run_times": {"this_property": ["Our DFT code, r²SCAN+rVV10 single point with Bader charges (72 atoms, 72 k-points, spin-polarised): 11 min on 16 vCPUs (AMD EPYC)."]}}